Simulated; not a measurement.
{"formula": "AgMg2InSe4", "space_group": "Cm", "property": "surface energy and band edges", "of": {"face": "(0 0 1)", "terminations": ["Se, with In at 1.57 Å beneath it as cut", "Se, with Mg at 0.71 Å beneath it as cut"]}, "method": {"name": "r²SCAN+rVV10 on a slab, with HSE06 for the band edges that are marked so", "program": "dft", "known_error": "In our tests on ten faces, ionisation energies were on average 0.4 eV off in HSE06 and 0.8 in r²SCAN, and up to 1.1 and 1.7 too low (MgO), and seven faces' affinities 0.3 and 0.4 eV off on average, and up to 0.9 and 1.2; the surface energy is untested."}, "notes": ["The cut breaks 6.1 Mg–Se (2.52 to 2.62 Å) and 3.1 Ag–Se (2.73 Å) bonds per nm², for the two new faces together.", "The slab's two sides differ, so its energy and stress are their means, and any pair of numbers is in the order of the terminations.", "The slab is bare and stoichiometric. A learned potential (PET-OMat) chose its cut and starting positions, from which r²SCAN+rVV10 relaxed it, with its middle held. A reconstruction may have been missed.", "The remaining notes are on the crystal's structure and ground state.", "r²SCAN+rVV10 puts Cu's and Ag's filled d levels too high, so such a compound's gap is typically 0.6 to 1.1 eV too narrow, and can close."], "caution": "Some of these results are doubtful; see the notes after them.", "structure": {"cell": {"a": 15.444, "b": 4.238, "c": 7.34, "beta": 117.11}, "sites": [["Ag", "2a", 0, 0, 0], ["Mg", "2a", 0.2277, 0, 0.5757], ["Mg", "2a", 0.7388, 0, 0.0929], ["In", "2a", 0.4761, 0, 0.52], ["Se", "2a", 0.1876, 0, 0.2022], ["Se", "2a", 0.413, 0, 0.7843], ["Se", "2a", 0.6687, 0, 0.6945], ["Se", "2a", 0.9296, 0, 0.2799]], "relaxed_in": "r²SCAN+rVV10", "starting_structure": "a calculated one, made by putting other elements into a structure from the Materials Project or the Crystallography Open Database and relaxing it with the learned potential PET-OMat", "slab": {"atoms": 24, "thickness_A": 19.6, "surface_cell": {"a": 4.24, "b": 8.01, "gamma": 74.7}}}, "values": {"mean_surface_energy_J_per_m2": 0.58, "ionisation_energy_eV": [4.84, 6.27], "electron_affinity_eV": [4.25, 5.68], "ionisation_energy_hse06_eV": [5.23, 6.7], "electron_affinity_hse06_eV": [4.07, 5.54], "mean_tensile_surface_stress_averaged_over_directions_N_per_m": 0.8, "outer_atoms_move_out_from_slab_middle_A": [{"Se": -0.04}, {"Se": 0.26}]}, "ground_state": {"method": "r²SCAN+rVV10", "program": "dft", "energy_above_hull_meV_per_atom": 36, "magnetic_order": "none"}, "notes_on_the_results": {"notes": ["Relaxing forms new Mg–Se bonds of 2.74 Å in place of severed ones.", "It moves Se atoms by up to 1.6 Å, so the values are of a face that has rearranged, and may no longer end as it was cut.", "Another cut of this face gives 0.52 J/m², as the mean of its two sides."]}, "run_times": {"this_property": ["The learned potential PET-OMat, first guess at the structure, which DFT may not use (8 atoms): 10 s on 4 vCPUs (AMD EPYC).", "The learned potential PET-OMat, screening and relaxations of candidate slabs, 6 runs (at most 128 atoms): from 32 s (1 face) to 4.6 min (14 faces) on 16 vCPUs, summing to 9.0 min.", "r²SCAN+rVV10 single point, 20 runs: from 12 s (24 atoms, 6 k-points, cell with vacuum) to 4.3 min (80 atoms, 35 k-points, cell with vacuum) on 16 vCPUs, summing to 23 min.", "r²SCAN+rVV10 single point, 4 runs: from 14 s (16 atoms, 8 k-points, cell with vacuum) to 88 s (40 atoms, 12 k-points, cell with vacuum) on 4 vCPUs (AMD EPYC), summing to 2.3 min.", "r²SCAN+rVV10 single point, 4 runs: from 25 s (8 atoms, 168 k-points) to 52 s (16 atoms, 96 k-points) on 4 vCPUs, summing to 2.5 min.", "r²SCAN+rVV10 single point, 2 runs (16 atoms): 13 s (28 k-points, cell with vacuum) and 66 s (560 k-points) on 16 vCPUs.", "r²SCAN+rVV10 relaxation in a fixed cell, 2 runs (16 atoms, 18 k-points, cell with vacuum, 7 steps): 69 s to 2.5 min each on 4 vCPUs (Intel Xeon).", "r²SCAN+rVV10 relaxation in a fixed cell, 5 runs (cell with vacuum): from 37 s (24 atoms, 18 k-points, 6 steps) to 75 s (64 atoms, 6 k-points, 6 steps) on 16 vCPUs (AMD EPYC), summing to 4.5 min.", "r²SCAN+rVV10 relaxation in a fixed cell (40 atoms, 6 k-points, cell with vacuum, 7 steps): 22 s on one H100 GPU.", "r²SCAN+rVV10 single point with band energies, 4 runs (cell with vacuum): from 53 s (24 atoms, 28 k-points, bands at 32 k-points) to 3.8 min (64 atoms, 12 k-points, bands at 17 k-points) on 16 vCPUs (AMD EPYC), summing to 7.0 min.", "r²SCAN+rVV10 single point with band energies, 2 runs (8 atoms, bands at 1 k-point): 13 s (80 k-points) and 16 s (108 k-points) on 4 vCPUs (AMD EPYC).", "HSE06 single point with band energies (8 atoms, 80 k-points, bands at 1 k-point): 19 s on 16 vCPUs (AMD EPYC).", "HSE06 single point, 4 runs (cell with vacuum): from 35 s (16 atoms, 8 k-points) to 4.4 min (40 atoms, 6 k-points) on 16 vCPUs (AMD EPYC), summing to 7.3 min.", "Together these used 15 vCPU-hours and 22 s of an H100.", "These runs were for 7 cuts of its faces together."]}}